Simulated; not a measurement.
{"pair": "Cs–Pt", "atomic_numbers": [55, 78], "series": ["Short-range repulsion between Cs and another atom", "Short-range repulsion between Pt and another atom"], "about": "The energy of two neutral atoms as they're pushed together, over that of the separate atoms in the same method. It sets how an ion scatters and slows in plasma etching, sputtering and implantation. Each value is that of the lowest electronic state found with the nuclei at rest. A real collision can be too fast to stay in that state, and can eject electrons, and in a solid the neighbours change the last few eV.", "method": "All-electron calculations in PySCF, spin-unrestricted, with scalar relativity (spin-free X2C), Gaussian nuclei, density fitting and no spin–orbit coupling. The basis is Dyall's uncontracted all-electron triple-zeta one, to which we added even-tempered diffuse functions, and d and f functions in its gaps. It has no counterpoise correction. Of the functionals, r²SCAN is the main one, and only ωB97M-V has a term for dispersion.", "search": "At each distance r²SCAN searched the spins and the numbers of filled σ, π, δ and φ orbitals, in the like double-zeta basis, with real orbitals and the symmetry C2v. It moved one electron at a time, tried the neighbouring distances' configurations and orbitals, and tried opposite spins on the two atoms. The other methods ranked up to twelve of its configurations within 2 eV of its lowest, in that basis. Its own lowest few and each of theirs were then run in the triple-zeta basis, where each method gives its lowest. They all start from r²SCAN's orbitals, so they can miss a state that it puts higher or lacks, as where Hartree–Fock would part the two spins further, or slide into another of the same symmetry. No solution's stability was tested, so one may be a saddle point, and too high. For each free atom, up to eight within 2 eV were run in every method. A d-block atom was also run from every high-spin filling of its s and d orbitals, and of their hybrids. Under about 100 eV, Hartree–Fock then made a like search of its own for the pair, and gives the lower of its two results. MP2 and CCSD(T) weren't run on that search's states.", "correlated_methods": "CCSD(T) is unrestricted MP2 in the triple-zeta basis, plus the difference between CCSD(T) and MP2 in the double-zeta one, without its highest empty orbitals. For the pair it's the lowest over the configurations that are lowest in r²SCAN, ωB97M-V or MP2. A run with an amplitude over 0.6 has broken down, and isn't counted, for the pair or for an atom. CCSD(T) also needs the same Hartree–Fock determinant in both bases. So under 100 eV it isn't given where a jump in the difference between their MP2 correlation energies suggests otherwise, as at about 0.2% of points. MP2 and CCSD(T) correlate the outer 19 of the 133 electrons, and are given only at distances where a gap still lies between those and the rest. In MP2 tests of four heavy pairs that freeze shallow shells, that raised the repulsion by up to 4% at 20 to 110 eV, and by up to 16% at a few eV.", "formulas": "ZBL, Kr–C and Molière aren't calculations of this pair. They're the general screened Coulomb formulas that simulators of sputtering and implantation use, with the last two on Firsov's screening length, as in SDTrimSP's manual (Mutzke et al., report IPP 2019-02).", "numerical_checks": "A sample of 89 pairs was searched again, about twice as widely. Atoms with open d shells are the hardest to search, and there is one such atom in 39 of those pairs, and two in 14. Of the sample's 1845 distances, the second search was over 0.05 eV lower at 5 (at worst by 0.08 eV, for Mg–La at 2.2 Å, or 4% of its energy of 2.11 eV), and the first at 4 (at worst by 0.12 eV, for Br–Zr at 2 Å, or 7.1% of its energy of -1.67 eV). At 24 test geometries of 12 pairs, a much finer grid, exact integrals on the same density, and dropping fewer nearly dependent functions each moved r²SCAN's repulsion by at most 0.004 eV, and at most 0.7%.", "lab_check": "This sort of pair hasn't been checked against measurements, which we have only for pairs of noble gases. Pairs of noble gases missed our check against 26 curves of 14 pairs, which were fitted to the scattering of fast beams between 1954 and 1974, and mostly come from one review (Leonas, Sov. Phys. Usp. 15, 266 (1973)). At the middles of those curves, from 0.4 to 78 eV, r²SCAN's closest approach is off by a mean 5.4% (the mark was 5%, the signed mean is +3.7% and the worst 13%), CCSD(T)'s by 5.4% and the ZBL formula's by 9.7%. In its changes between pairs, of a mean 0.61 Å, r²SCAN is off by 21% (the mark was a third), with the right sign in 219 of the 222 over 0.1 Å.", "doubts": ["All the methods lack spin–orbit coupling, which is strong in Pt. In rough tests of six pairs with W, Pt, Pb or Bi (smeared r²SCAN without spin, in the double-zeta basis), it raised the repulsion by 8 to 48% at 2 to 5 eV, and moved it by up to 5% near 35 eV, and by at most 0.6% over 200 eV. So the last few eV are probably too low, and the free atom's spin needn't be the real one's.", "Some of these results are doubtful; see the notes after them."], "free_atoms_in_r²SCAN": {"Cs": {"spin": 1, "highest_filled_level_eV": -2.32}, "Pt": {"spin": 2, "highest_filled_level_eV": -5.54}}, "energies_eV": [{"distance_Å": 0.4, "r²SCAN": 8996.8, "LDA": 8974.9, "PBE0": 8991.8, "ωB97M-V": 8996.6, "Hartree–Fock": 9007.5, "ZBL": 10073.0, "Kr–C": 8671.2, "Molière": 10571.3}, {"distance_Å": 0.45, "r²SCAN": 6282.3, "LDA": 6264.2, "PBE0": 6279.1, "ωB97M-V": 6283.2, "Hartree–Fock": 6294.3, "MP2": 6290.2, "CCSD(T)": 6291.0, "ZBL": 7082.3, "Kr–C": 6013.2, "Molière": 7612.5}, {"distance_Å": 0.5, "r²SCAN": 4543.2, "LDA": 4527.4, "PBE0": 4541.3, "ωB97M-V": 4544.9, "Hartree–Fock": 4557.7, "MP2": 4552.7, "CCSD(T)": 4553.7, "ZBL": 5094.4, "Kr–C": 4265.5, "Molière": 5563.5}, {"distance_Å": 0.6, "r²SCAN": 2533.8, "LDA": 2520.6, "PBE0": 2533.1, "ωB97M-V": 2536.3, "Hartree–Fock": 2552.0, "MP2": 2545.5, "CCSD(T)": 2546.5, "ZBL": 2778.9, "Kr–C": 2263.9, "Molière": 3067.3}, {"distance_Å": 0.7, "r²SCAN": 1463.0, "LDA": 1452.7, "PBE0": 1463.5, "ωB97M-V": 1466.0, "Hartree–Fock": 1481.7, "MP2": 1471.6, "CCSD(T)": 1474.4, "ZBL": 1598.2, "Kr–C": 1266.9, "Molière": 1742.2}, {"distance_Å": 0.8, "r²SCAN": 879.7, "LDA": 871.4, "PBE0": 880.2, "ωB97M-V": 882.2, "Hartree–Fock": 894.2, "MP2": 886.8, "CCSD(T)": 888.7, "ZBL": 956.4, "Kr–C": 735.9, "Molière": 1010.7}, {"distance_Å": 0.9, "r²SCAN": 548.3, "LDA": 541.0, "PBE0": 548.6, "ωB97M-V": 550.3, "Hartree–Fock": 560.5, "MP2": 554.2, "CCSD(T)": 555.5, "ZBL": 590.9, "Kr–C": 439.0, "Molière": 595.7}, {"distance_Å": 1.0, "r²SCAN": 343.9, "LDA": 338.1, "PBE0": 344.3, "ωB97M-V": 345.6, "Hartree–Fock": 354.7, "MP2": 347.7, "CCSD(T)": 349.4, "ZBL": 375.1, "Kr–C": 267.0, "Molière": 355.5}, {"distance_Å": 1.1, "r²SCAN": 216.5, "LDA": 212.0, "PBE0": 216.7, "ωB97M-V": 217.7, "Hartree–Fock": 224.7, "MP2": 219.0, "CCSD(T)": 220.3, "ZBL": 243.8, "Kr–C": 164.7, "Molière": 214.3}, {"distance_Å": 1.2, "r²SCAN": 136.6, "LDA": 133.2, "PBE0": 136.9, "ωB97M-V": 137.7, "Hartree–Fock": 143.1, "MP2": 138.2, "CCSD(T)": 139.3, "ZBL": 161.9, "Kr–C": 102.8, "Molière": 130.3}, {"distance_Å": 1.3, "r²SCAN": 86.38, "LDA": 83.61, "PBE0": 86.68, "ωB97M-V": 87.26, "Hartree–Fock": 91.71, "MP2": 87.25, "CCSD(T)": 88.28, "ZBL": 109.6, "Kr–C": 64.65, "Molière": 79.75}, {"distance_Å": 1.4, "r²SCAN": 54.37, "LDA": 52.09, "PBE0": 54.68, "ωB97M-V": 55.17, "Hartree–Fock": 59.0, "MP2": 54.77, "CCSD(T)": 55.76, "ZBL": 75.56, "Kr–C": 40.96, "Molière": 49.11}, {"distance_Å": 1.5, "r²SCAN": 33.72, "LDA": 31.79, "PBE0": 34.04, "ωB97M-V": 34.47, "Hartree–Fock": 37.9, "MP2": 33.82, "CCSD(T)": 34.77, "ZBL": 52.9, "Kr–C": 26.1, "Molière": 30.39}, {"distance_Å": 1.6, "r²SCAN": 20.28, "LDA": 18.6, "PBE0": 20.61, "ωB97M-V": 21.0, "Hartree–Fock": 24.16, "MP2": 20.19, "CCSD(T)": 21.11, "ZBL": 37.56, "Kr–C": 16.71, "Molière": 18.9}, {"distance_Å": 1.8, "r²SCAN": 5.87, "LDA": 4.543, "PBE0": 6.23, "ωB97M-V": 6.544, "Hartree–Fock": 9.401, "MP2": 5.617, "CCSD(T)": 6.451, "ZBL": 19.62, "Kr–C": 6.935, "Molière": 7.386}, {"distance_Å": 2.0, "r²SCAN": 0.033, "LDA": -1.09, "PBE0": 0.408, "ωB97M-V": 0.658, "Hartree–Fock": 3.358, "MP2": -0.244, "CCSD(T)": 0.482, "ZBL": 10.65, "Kr–C": 2.914, "Molière": 2.923}, {"distance_Å": 2.2, "r²SCAN": -2.079, "LDA": -3.078, "PBE0": -1.711, "ωB97M-V": -1.519, "Hartree–Fock": 1.079, "MP2": -2.331, "CCSD(T)": -1.715, "ZBL": 5.946, "Kr–C": 1.237, "Molière": 1.169}, {"distance_Å": 2.4, "r²SCAN": -2.665, "LDA": -3.575, "PBE0": -2.321, "ωB97M-V": -2.188, "Hartree–Fock": 0.317, "MP2": -2.89, "CCSD(T)": -2.369, "ZBL": 3.39, "Kr–C": 0.53, "Molière": 0.471}], "closest_approach": {"about": "The turning point of a head-on collision with that energy in the centre-of-mass frame, by interpolating each method's energies.", "values": [{"energy_eV": 1, "distance_Å": {"r²SCAN": 1.949, "LDA": 1.901, "PBE0": 1.967, "ωB97M-V": 1.981, "Hartree–Fock": 2.213, "MP2": 1.937, "CCSD(T)": 1.972, "ZBL": 2.853, "Kr–C": 2.25, "Molière": 2.234}, "formulas'_errors_in_%_of_r²SCAN's_distance": {"ZBL": 46.4, "Kr–C": 15.4, "Molière": 14.6}, "of_the_methods_but_Hartree–Fock": {"spread_in_%_of_r²SCAN's_distance": 4.1, "against_ZBL": "all stop the atoms closer together"}}, {"energy_eV": 3, "distance_Å": {"r²SCAN": 1.875, "LDA": 1.839, "PBE0": 1.887, "ωB97M-V": 1.896, "Hartree–Fock": 2.021, "MP2": 1.867, "CCSD(T)": 1.892, "ZBL": 2.444, "Kr–C": 1.993, "Molière": 1.994}, "formulas'_errors_in_%_of_r²SCAN's_distance": {"ZBL": 30.3, "Kr–C": 6.3, "Molière": 6.4}, "of_the_methods_but_Hartree–Fock": {"spread_in_%_of_r²SCAN's_distance": 3.1, "against_ZBL": "all stop the atoms closer together"}}, {"energy_eV": 10, "distance_Å": {"r²SCAN": 1.722, "LDA": 1.7, "PBE0": 1.728, "ωB97M-V": 1.733, "Hartree–Fock": 1.787, "MP2": 1.719, "CCSD(T)": 1.732, "ZBL": 2.021, "Kr–C": 1.716, "Molière": 1.735}, "formulas'_errors_in_%_of_r²SCAN's_distance": {"ZBL": 17.4, "Kr–C": -0.3, "Molière": 0.8}, "of_the_methods_but_Hartree–Fock": {"spread_in_%_of_r²SCAN's_distance": 1.9, "against_ZBL": "all stop the atoms closer together"}}, {"energy_eV": 30, "distance_Å": {"r²SCAN": 1.524, "LDA": 1.511, "PBE0": 1.526, "ωB97M-V": 1.529, "Hartree–Fock": 1.552, "MP2": 1.524, "CCSD(T)": 1.53, "ZBL": 1.668, "Kr–C": 1.469, "Molière": 1.503}, "formulas'_errors_in_%_of_r²SCAN's_distance": {"ZBL": 9.5, "Kr–C": -3.6, "Molière": -1.4}, "of_the_methods_but_Hartree–Fock": {"spread_in_%_of_r²SCAN's_distance": 1.2, "against_ZBL": "all stop the atoms closer together"}}, {"energy_eV": 100, "distance_Å": {"r²SCAN": 1.268, "LDA": 1.262, "PBE0": 1.269, "ωB97M-V": 1.27, "Hartree–Fock": 1.28, "MP2": 1.27, "CCSD(T)": 1.273, "ZBL": 1.324, "Kr–C": 1.206, "Molière": 1.254}, "formulas'_errors_in_%_of_r²SCAN's_distance": {"ZBL": 4.4, "Kr–C": -4.9, "Molière": -1.1}, "of_the_methods_but_Hartree–Fock": {"spread_in_%_of_r²SCAN's_distance": 0.9, "against_ZBL": "all stop the atoms closer together"}}, {"energy_eV": 300, "distance_Å": {"r²SCAN": 1.029, "LDA": 1.026, "PBE0": 1.03, "ωB97M-V": 1.031, "Hartree–Fock": 1.037, "MP2": 1.032, "CCSD(T)": 1.033, "ZBL": 1.051, "Kr–C": 0.976, "Molière": 1.033}, "formulas'_errors_in_%_of_r²SCAN's_distance": {"ZBL": 2.1, "Kr–C": -5.2, "Molière": 0.4}, "of_the_methods_but_Hartree–Fock": {"spread_in_%_of_r²SCAN's_distance": 0.7, "against_ZBL": "all stop the atoms closer together"}}, {"energy_eV": 1000, "distance_Å": {"r²SCAN": 0.774, "LDA": 0.772, "PBE0": 0.774, "ωB97M-V": 0.775, "Hartree–Fock": 0.777, "MP2": 0.776, "CCSD(T)": 0.776, "ZBL": 0.791, "Kr–C": 0.743, "Molière": 0.802}, "formulas'_errors_in_%_of_r²SCAN's_distance": {"ZBL": 2.2, "Kr–C": -4.0, "Molière": 3.6}, "of_the_methods_but_Hartree–Fock": {"spread_in_%_of_r²SCAN's_distance": 0.5, "against_ZBL": "all stop the atoms closer together"}}, {"energy_eV": 3000, "distance_Å": {"r²SCAN": 0.57, "LDA": 0.569, "PBE0": 0.57, "ωB97M-V": 0.57, "Hartree–Fock": 0.571, "MP2": 0.571, "CCSD(T)": 0.571, "ZBL": 0.587, "Kr–C": 0.554, "Molière": 0.604}, "formulas'_errors_in_%_of_r²SCAN's_distance": {"ZBL": 2.9, "Kr–C": -2.8, "Molière": 5.9}, "of_the_methods_but_Hartree–Fock": {"spread_in_%_of_r²SCAN's_distance": 0.3, "against_ZBL": "all stop the atoms closer together"}}]}, "momentum_transfer_cross_section": {"about": "The classical scattering integral of 1 − cos θ over the impact area, at that energy in the centre-of-mass frame, by our own quadrature. A calculated curve counts only where it's positive, so the pair's attraction is left out. The nuclear stopping is the energy that the moving atom loses to one at rest, integrated over the impact area, and so is that area times half its loss in a head-on collision. It's for the elements' mean masses, and leaves out electronic stopping.", "values": [{"energy_eV": 100, "area_Å²": {"r²SCAN": 5.71, "LDA": 5.65, "PBE0": 5.71, "ωB97M-V": 5.73, "Hartree–Fock": 5.8, "MP2": 5.73, "CCSD(T)": 5.75, "ZBL": 6.31, "Kr–C": 5.13, "Molière": 5.49}, "formulas'_errors_in_%_of_r²SCAN's_area": {"ZBL": 10.5, "Kr–C": -10.1, "Molière": -3.9}, "nuclear_stopping": {"Cs on Pt": {"energy_in_the_laboratory_eV": 168, "eV_Å²": {"r²SCAN": 463.0, "ZBL": 511.0}}, "Pt on Cs": {"energy_in_the_laboratory_eV": 247, "eV_Å²": {"r²SCAN": 679.0, "ZBL": 750.0}}}}, {"energy_eV": 300, "area_Å²": {"r²SCAN": 3.85, "LDA": 3.83, "PBE0": 3.86, "ωB97M-V": 3.86, "Hartree–Fock": 3.9, "MP2": 3.87, "CCSD(T)": 3.88, "ZBL": 4.04, "Kr–C": 3.45, "Molière": 3.81}, "formulas'_errors_in_%_of_r²SCAN's_area": {"ZBL": 4.7, "Kr–C": -10.6, "Molière": -1.2}, "nuclear_stopping": {"Cs on Pt": {"energy_in_the_laboratory_eV": 504, "eV_Å²": {"r²SCAN": 937.0, "ZBL": 982.0}}, "Pt on Cs": {"energy_in_the_laboratory_eV": 740, "eV_Å²": {"r²SCAN": 1380.0, "ZBL": 1440.0}}}}, {"energy_eV": 1000, "area_Å²": {"r²SCAN": 2.27, "LDA": 2.26, "PBE0": 2.27, "ωB97M-V": 2.28, "Hartree–Fock": 2.29, "MP2": 2.29, "CCSD(T)": 2.29, "ZBL": 2.35, "Kr–C": 2.06, "Molière": 2.37}, "formulas'_errors_in_%_of_r²SCAN's_area": {"ZBL": 3.2, "Kr–C": -9.3, "Molière": 4.3}, "nuclear_stopping": {"Cs on Pt": {"energy_in_the_laboratory_eV": 1681, "eV_Å²": {"r²SCAN": 1840.0, "ZBL": 1900.0}}, "Pt on Cs": {"energy_in_the_laboratory_eV": 2468, "eV_Å²": {"r²SCAN": 2710.0, "ZBL": 2790.0}}}}, {"energy_eV": 3000, "area_Å²": {"r²SCAN": 1.28, "LDA": 1.27, "PBE0": 1.28, "ωB97M-V": 1.28, "Hartree–Fock": 1.28, "MP2": 1.28, "CCSD(T)": 1.28, "ZBL": 1.34, "Kr–C": 1.19, "Molière": 1.41}, "formulas'_errors_in_%_of_r²SCAN's_area": {"ZBL": 4.7, "Kr–C": -6.8, "Molière": 10.2}, "nuclear_stopping": {"Cs on Pt": {"energy_in_the_laboratory_eV": 5044, "eV_Å²": {"r²SCAN": 3100.0, "ZBL": 3250.0}}, "Pt on Cs": {"energy_in_the_laboratory_eV": 7404, "eV_Å²": {"r²SCAN": 4550.0, "ZBL": 4770.0}}}}]}, "electronic_states": {"about": "In r²SCAN. The screening is the energy as a share of the bare nuclei's repulsion. The spin is the excess of electrons with one spin over those with the other, or 2S. Where S² is well over S(S + 1), the determinant mixes several spin states, and its spin needn't be the true ground state's. Other methods' spins are given where their lowest configuration's differs. A dipole is positive if the second atom's end is. The next configuration's energy is over the lowest's, and is given only where one that was run lies within 1 eV. It has to differ in its numbers of σ, π, δ or φ electrons, or of doubly filled orbitals.", "values": [{"distance_Å": 0.4, "screening": 0.0583, "electrons": "46 σ, 54 π, 25 δ, 8 φ", "spin": 3, "S²": 3.76, "highest_filled_level_eV": -3.52, "dipole_D": -3.02, "spin_in_other_methods": {"LDA": 1, "ωB97M-V": 1}, "next_configuration_eV": 0.38, "starts_tried": 18}, {"distance_Å": 0.45, "screening": 0.0458, "electrons": "46 σ, 54 π, 25 δ, 8 φ", "spin": 3, "S²": 3.76, "highest_filled_level_eV": -3.94, "dipole_D": -3.92, "next_configuration_eV": 0.34, "starts_tried": 20}, {"distance_Å": 0.5, "screening": 0.0368, "electrons": "46 σ, 53 π, 26 δ, 8 φ", "spin": 3, "S²": 3.76, "highest_filled_level_eV": -3.48, "dipole_D": -1.42, "next_configuration_eV": 0.7, "starts_tried": 21}, {"distance_Å": 0.6, "screening": 0.0246, "electrons": "46 σ, 54 π, 25 δ, 8 φ", "spin": 3, "S²": 3.76, "highest_filled_level_eV": -3.97, "dipole_D": -3.6, "next_configuration_eV": 0.02, "starts_tried": 23}, {"distance_Å": 0.7, "screening": 0.0166, "electrons": "46 σ, 56 π, 26 δ, 5 φ", "spin": 3, "S²": 3.76, "highest_filled_level_eV": -3.2, "dipole_D": -2.71, "starts_tried": 30}, {"distance_Å": 0.8, "screening": 0.0114, "electrons": "47 σ, 56 π, 26 δ, 4 φ", "spin": 3, "S²": 3.76, "highest_filled_level_eV": -2.3, "dipole_D": -0.52, "next_configuration_eV": 0.32, "starts_tried": 27}, {"distance_Å": 0.9, "screening": 0.00799, "electrons": "49 σ, 56 π, 24 δ, 4 φ", "spin": 1, "S²": 1.11, "highest_filled_level_eV": -2.73, "dipole_D": 0.34, "spin_in_other_methods": {"Hartree–Fock": 3}, "next_configuration_eV": 0.49, "starts_tried": 18}, {"distance_Å": 1.0, "screening": 0.00557, "electrons": "49 σ, 56 π, 24 δ, 4 φ", "spin": 1, "S²": 0.76, "highest_filled_level_eV": -2.64, "dipole_D": -1.2, "starts_tried": 10}, {"distance_Å": 1.1, "screening": 0.00385, "electrons": "49 σ, 56 π, 24 δ, 4 φ", "spin": 1, "S²": 0.76, "highest_filled_level_eV": -2.71, "dipole_D": -2.47, "starts_tried": 6}, {"distance_Å": 1.2, "screening": 0.00265, "electrons": "49 σ, 56 π, 24 δ, 4 φ", "spin": 1, "S²": 0.75, "highest_filled_level_eV": -2.85, "dipole_D": -3.11, "starts_tried": 6}, {"distance_Å": 1.3, "screening": 0.00182, "electrons": "49 σ, 56 π, 24 δ, 4 φ", "spin": 1, "S²": 0.75, "highest_filled_level_eV": -3.0, "dipole_D": -3.35, "starts_tried": 6}, {"distance_Å": 1.4, "screening": 0.00123, "electrons": "49 σ, 56 π, 24 δ, 4 φ", "spin": 1, "S²": 0.75, "highest_filled_level_eV": -3.13, "dipole_D": -3.5, "starts_tried": 6}, {"distance_Å": 1.5, "screening": 0.000819, "electrons": "49 σ, 56 π, 24 δ, 4 φ", "spin": 1, "S²": 0.76, "highest_filled_level_eV": -3.24, "dipole_D": -3.69, "starts_tried": 6}, {"distance_Å": 1.6, "screening": 0.000525, "electrons": "49 σ, 56 π, 24 δ, 4 φ", "spin": 1, "S²": 0.76, "highest_filled_level_eV": -3.33, "dipole_D": -3.95, "starts_tried": 6}, {"distance_Å": 1.8, "screening": 0.000171, "electrons": "49 σ, 56 π, 24 δ, 4 φ", "spin": 1, "S²": 0.76, "highest_filled_level_eV": -3.51, "dipole_D": -4.61, "starts_tried": 6}, {"distance_Å": 2.0, "screening": 1.08e-06, "electrons": "49 σ, 56 π, 24 δ, 4 φ", "spin": 1, "S²": 0.76, "highest_filled_level_eV": -3.73, "dipole_D": -5.31, "starts_tried": 8}, {"distance_Å": 2.2, "screening": -7.4e-05, "electrons": "49 σ, 56 π, 24 δ, 4 φ", "spin": 1, "S²": 0.76, "highest_filled_level_eV": -3.95, "dipole_D": -6.01, "starts_tried": 12}, {"distance_Å": 2.4, "screening": -0.000104, "electrons": "49 σ, 56 π, 24 δ, 4 φ", "spin": 1, "S²": 0.76, "highest_filled_level_eV": -4.09, "dipole_D": -6.69, "next_configuration_eV": 0.97, "starts_tried": 13}]}, "convergence_with_the_basis": [{"distance_Å": 0.6, "r²SCAN_eV": {"double_zeta": 2583.4, "triple_zeta": 2533.8, "quadruple_zeta": 2520.5}, "triple_over_quadruple_in_%": 0.5}, {"distance_Å": 1.0, "r²SCAN_eV": {"double_zeta": 351.8, "triple_zeta": 343.9, "quadruple_zeta": 341.7}, "triple_over_quadruple_in_%": 0.7}, {"distance_Å": 1.5, "r²SCAN_eV": {"double_zeta": 34.65, "triple_zeta": 33.72, "quadruple_zeta": 33.38}, "triple_over_quadruple_in_%": 1.0}, {"distance_Å": 1.8, "r²SCAN_eV": {"double_zeta": 6.103, "triple_zeta": 5.87, "quadruple_zeta": 5.744}, "triple_over_quadruple_in_%": 2.2}], "against_VASP": {"about": "How close VASP's PAW files can come. These are other runs than those above: r²SCAN without spin and with Fermi smearing of 0.3 eV, for the pair and its atoms, so that both codes treat spin and occupations alike. The values are free energies. VASP had its PBE-made files, a cubic box of 11 Å and the stated cutoff. Its error is against PySCF with all electrons, and includes those of its frozen cores, its overlapping spheres, its cutoff and its box, and that of PySCF's basis. The box's reached 3.5% in tests with Cs, at 3 eV. VASP's error is given as a percentage only where the all-electron repulsion is over 3 eV. A null is a run that didn't converge or finish, as VASP's may not where its spheres overlap far.", "values": [{"distance_Å": 1.1, "all_electrons_eV": 216.7, "VASP_eV": {"Cs_sv and Pt at 400 eV": 184.1, "Cs_sv and Pt_pv at 400 eV": 221.3, "Cs_sv_GW and Pt_sv_GW at 900 eV": 245.4}, "error_in_%": {"Cs_sv and Pt at 400 eV": -15.0, "Cs_sv and Pt_pv at 400 eV": 2.1, "Cs_sv_GW and Pt_sv_GW at 900 eV": 13.2}}, {"distance_Å": 1.2, "all_electrons_eV": 137.0, "VASP_eV": {"Cs_sv and Pt at 400 eV": 129.8, "Cs_sv and Pt_pv at 400 eV": 148.9, "Cs_sv_GW and Pt_sv_GW at 900 eV": 169.6}, "error_in_%": {"Cs_sv and Pt at 400 eV": -5.2, "Cs_sv and Pt_pv at 400 eV": 8.7, "Cs_sv_GW and Pt_sv_GW at 900 eV": 23.8}}, {"distance_Å": 1.3, "all_electrons_eV": 86.77, "VASP_eV": {"Cs_sv and Pt at 400 eV": 89.78, "Cs_sv and Pt_pv at 400 eV": 98.73, "Cs_sv_GW and Pt_sv_GW at 900 eV": 113.3}, "error_in_%": {"Cs_sv and Pt at 400 eV": 3.5, "Cs_sv and Pt_pv at 400 eV": 13.8, "Cs_sv_GW and Pt_sv_GW at 900 eV": 30.6}}, {"distance_Å": 1.4, "all_electrons_eV": 54.79, "VASP_eV": {"Cs_sv and Pt at 400 eV": 60.51, "Cs_sv and Pt_pv at 400 eV": 64.1, "Cs_sv_GW and Pt_sv_GW at 900 eV": 72.44}, "error_in_%": {"Cs_sv and Pt at 400 eV": 10.4, "Cs_sv and Pt_pv at 400 eV": 17.0, "Cs_sv_GW and Pt_sv_GW at 900 eV": 32.2}}, {"distance_Å": 1.5, "all_electrons_eV": 34.16, "VASP_eV": {"Cs_sv and Pt at 400 eV": 39.51, "Cs_sv and Pt_pv at 400 eV": 40.57, "Cs_sv_GW and Pt_sv_GW at 900 eV": 44.32}, "error_in_%": {"Cs_sv and Pt at 400 eV": 15.6, "Cs_sv and Pt_pv at 400 eV": 18.8, "Cs_sv_GW and Pt_sv_GW at 900 eV": 29.7}}, {"distance_Å": 1.6, "all_electrons_eV": 20.74, "VASP_eV": {"Cs_sv and Pt at 400 eV": 24.85, "Cs_sv and Pt_pv at 400 eV": 24.92, "Cs_sv_GW and Pt_sv_GW at 900 eV": 26.05}, "error_in_%": {"Cs_sv and Pt at 400 eV": 19.8, "Cs_sv and Pt_pv at 400 eV": 20.2, "Cs_sv_GW and Pt_sv_GW at 900 eV": 25.6}}, {"distance_Å": 1.8, "all_electrons_eV": 6.339, "VASP_eV": {"Cs_sv and Pt at 400 eV": 8.377, "Cs_sv and Pt_pv at 400 eV": 8.179, "Cs_sv_GW and Pt_sv_GW at 900 eV": 7.708}, "error_in_%": {"Cs_sv and Pt at 400 eV": 32.2, "Cs_sv and Pt_pv at 400 eV": 29.0, "Cs_sv_GW and Pt_sv_GW at 900 eV": 21.6}}, {"distance_Å": 2.0, "all_electrons_eV": 0.482, "VASP_eV": {"Cs_sv and Pt at 400 eV": 1.506, "Cs_sv and Pt_pv at 400 eV": 1.403, "Cs_sv_GW and Pt_sv_GW at 900 eV": 0.892}}, {"distance_Å": 2.2, "all_electrons_eV": -1.68, "VASP_eV": {"Cs_sv and Pt at 400 eV": -1.132, "Cs_sv and Pt_pv at 400 eV": -1.186, "Cs_sv_GW and Pt_sv_GW at 900 eV": -1.524}}, {"distance_Å": 2.4, "all_electrons_eV": -2.385, "VASP_eV": {"Cs_sv and Pt at 400 eV": -2.079, "Cs_sv and Pt_pv at 400 eV": -2.1, "Cs_sv_GW and Pt_sv_GW at 900 eV": -2.285}}]}, "notes_on_the_results": {"doubts": ["At 0.8, 0.9 Å a coupled-cluster amplitude is over 0.25, so one determinant describes the pair poorly, and MP2 and CCSD(T) are less sure there."]}, "run_times": ["a free atom's levels in PySCF, in r²SCAN and then Hartree–Fock, to choose its frozen core, 2 runs (1 atoms): 6 to 10 s each on 16 vCPUs (AMD EPYC).", "all-electron runs of a free atom in PySCF: a search of its configurations in r²SCAN, and then LDA, PBE0, ωB97M-V, Hartree–Fock, MP2 and CCSD(T), 2 runs (1 atoms): 43 to 421 s each on 16 vCPUs (AMD EPYC).", "all-electron runs of the pair at each distance in PySCF: a search of its configurations in r²SCAN, and then LDA, PBE0, ωB97M-V, Hartree–Fock, MP2 and CCSD(T) (2 atoms): 8,463 s on 32 vCPUs (Intel Xeon).", "a search of the pair's configurations, in all-electron Hartree–Fock in PySCF (2 atoms): 2,679 s on 32 vCPUs (Intel Xeon).", "all-electron runs of a free atom in PySCF, from each high-spin filling of its s and d orbitals: r²SCAN, LDA, PBE0, ωB97M-V, Hartree–Fock, MP2 and CCSD(T) (1 atoms): 360 s on 16 vCPUs (AMD EPYC).", "all-electron r²SCAN single points without spin in PySCF, of the pair and its atoms (2 atoms): 415 s on 16 vCPUs (AMD EPYC)."]}